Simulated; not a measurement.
{"what": "Modifying a surface, as before an etch: O replaced by 2 F, on bare rutile SnO₂(110)", "coverage": "4 exchanges in the cell, which is 3.1 per nm², or 2/3 for each (1×1) cell of the unreconstructed face", "series": "The coverage changes, through 1, 2, 3, 4, 6 and 9 in the cell.", "method": "Plane-wave PAW DFT in our DFT code, with a smooth cutoff centred on 570 eV, a Γ-centred 2×2 mesh, a dipole correction, and Gaussian smearing of 0.02 eV, extrapolated to zero. Slabs and gases were relaxed in r²SCAN+rVV10. RPBE, rev-vdW-DF2 and HSE06 are single points on the r²SCAN+rVV10 structures and lattice, and of those only rev-vdW-DF2 has dispersion. The cell keeps the untreated lattice, so a modified layer can be strained. Energies have no zero-point, thermal or spin–orbit terms, and none is a barrier. Each slab's energy had a search for lower electronic states, spin-polarised ones included (a lighter one in HSE06). Each gas is the lowest of a few shapes, in each functional's own lowest spin, which needn't be the measured ground state.", "starting_surface": "Sn₄₈O₉₆, over 128.8 Å². The slab was cut from the bulk crystal, with 4 trilayers, of which the lowest 2 are held. Its back is bare and relaxed. Binding on this face changes with the number of layers. On the bare slab, split water is bound about 0.1 eV (6%) more weakly than with five or six.", "search": "Basin hopping with short anneals, on the learned potentials PET-MAD-XS and PET-MAD-S (1.6), which have no spin, tried 11,778 structures, with the added atoms on the surface, in its bonds and beneath it. The lowest structures at a lower coverage (repeated at other sites) and with other added elements were also tried here, first on a learned potential. The surface's own atoms could move, but none was added or lost beyond the exchange, which fixes only the net composition. A structure didn't count if a molecule had come off, if two like added atoms had bonded, if one lay among the held atoms, or if it stood over 6 Å above the starting top. DFT calculated 16 of them and relaxed 9, with PET-MAD-S choosing the optimiser's steps. The lowest in this cell needn't be the real surface's form, nor one that it can reach.", "known_errors": "This surface's values haven't been checked against measurements. On elemental metals, r²SCAN+rVV10 overbound 14 measured adatoms by a mean 12% of their bonds (0.41 eV), and RPBE erred by 5%. Against nine measured enthalpies of reactions among main-group gases, the bare electronic energies were off by a mean 2% (0.16 eV) in r²SCAN+rVV10, 8% in RPBE, 5% in rev-vdW-DF2 and 2% in HSE06. Against four of tungsten's fluorides, which also lack spin–orbit coupling, r²SCAN+rVV10 overbound by a mean 7% (0.9 eV). Removal energies haven't been checked against measurements, and aren't etch rates. They can jump by several eV between coverages, with how well the hole heals. Of about 1,600 whose remaining atoms another calculation also reached, a fifth were over 10% lower with the rest in its lowest known form. RPBE's removal energies can be far below the others'. In one test each on Si, TiN and HfO₂, relaxing the slabs in RPBE at its own volume raised them by 1, 5 and 19% (up to 0.65 eV), which closed under a fifth of that difference. A second search, twice as hard and from another seed, ended over 0.05 eV a cell above or below the first in 3 of 78 plain overlayers, and in 33 of 76 rebuilt layers. Those 33 differed by a median 3% of the mean reaction energy (0.04 eV), and four by over 10%. On the same structures and one k-point, VASP differed from our DFT code by a mean 0.7% in both 173 reaction energies (0.01 eV) and 100 removal energies (0.03 eV).", "lowest_structure_in_r²SCAN+rVV10": "The added atoms lie on the surface, and break none of its back bonds.", "reaction_energies_eV (negative is downhill)": [{"reaction": "O(surface) + 2 HF(g) → 2 F(surface) + H₂O(g)", "mean_from_the_starting_surface": {"r²SCAN+rVV10": -2.03, "RPBE": -1.35, "rev-vdW-DF2": -1.64, "HSE06": -1.74}, "methods_on_its_sign": "they agree", "mean_from_3_to_4_in_the_cell": {"r²SCAN+rVV10": -1.66, "RPBE": -0.98, "rev-vdW-DF2": -1.3, "HSE06": -1.35}}, {"reaction": "O(surface) + F₂(g) → 2 F(surface) + 1/2 O₂(g)", "mean_from_the_starting_surface": {"r²SCAN+rVV10": -5.17, "RPBE": -4.38, "rev-vdW-DF2": -4.64, "HSE06": -4.94}, "methods_on_its_sign": "they agree"}], "taking_off_an_atom": {"about": "The energy to take one atom of the surface into the gas, alone or with ligands from within 5 Å. PET-MAD-S ranked up to 12 unlike atoms that have enough within that reach, mostly with only their own and the nearest others, and DFT relaxed what the easiest of those left behind. That had no further search, so each value is an upper bound on its reaction's energy in this cell. A lone atom was taken from a modified site. Bonds and moves are net changes, since a like atom can drop into the hole. Only these products were tried.", "from_this_surface": [{"leaves_as": "SnF₄(g)", "its_unpaired_electrons_in_r²SCAN+rVV10": 0, "energy_eV": {"r²SCAN+rVV10": 6.71, "RPBE": 3.3, "rev-vdW-DF2": 5.32, "HSE06": 5.34}, "methods_on_the_sign": "they agree", "bonds_cut": {"Sn–O": 5, "Sn–F": 5}, "net_bonds_gained_by_the_rest": {"Sn–O": 1}, "its_ligands": "It had 1 of its 4 ligands, and took 3 from other atoms.", "atoms_tried": 4, "largest_move_of_the_rest_Å": 3.15}]}, "the_modified_layer": {"about": "All in r²SCAN+rVV10, as means over each group. For the surface's own atoms, two numbers are the values before and after the modification. Bonds are judged by distance. A back bond joins two of the starting surface's atoms, other than H and terminal groups, and counts as broken once it's 25% longer or another atom has gone into it. ICOHP (more negative for a stronger covalent bond, and not a bond energy) and the bond order ICOBI come from our DFT code's own, still provisional projection, and compare only between bonds of the same elements. Bader's charges are left out where their basins are in doubt. Löwdin's depend on the projection, and show only trends.", "added_atoms": [{"atoms": "4 F, bonded to 2 Sn", "height_over_those_Å": 1.29, "Bader_charge_e": -0.73, "Löwdin_charge_e": -0.47, "F–Sn": {"length_Å": 2.088, "ICOHP_eV": -3.72, "ICOBI": 0.34}}, {"atoms": "4 F, bonded to 1 Sn", "height_over_those_Å": 1.91, "Bader_charge_e": -0.72, "Löwdin_charge_e": -0.53, "F–Sn": {"length_Å": 1.91, "ICOHP_eV": -5.97, "ICOBI": 0.58}}], "lowest_and_highest_added_atom_over_the_starting_top_Å": [-0.08, 0.53], "mean_distance_to_the_nearest_like_added_atom_Å": {"F": 3.18}, "the_surface's_atoms": [{"atoms": "8 Sn, bonded to 1 F of the added atoms", "rise_Å": 0.04, "Bader_charge_e": [2.55, 2.64], "change_of_Löwdin_charge_e": 0.06, "back_bonds_an_atom": {"before": 5.5, "kept": 5.0, "lost_in_the_exchange": 0.5}, "kept_back_bonds": {"to": "O", "length_Å": [2.07, 2.069], "ICOHP_eV": [-4.66, -4.62], "ICOBI": [0.516, 0.488]}}, {"atoms": "2 Sn, bonded to 2 F of the added atoms", "rise_Å": -0.28, "Bader_charge_e": [2.57, 2.67], "change_of_Löwdin_charge_e": 0.12, "back_bonds_an_atom": {"before": 6.0, "kept": 4.0, "lost_in_the_exchange": 2.0}, "kept_back_bonds": {"to": "O", "length_Å": [2.136, 2.03], "ICOHP_eV": [-3.87, -5.11], "ICOBI": [0.403, 0.542]}}], "broken_back_bonds_in_the_cell": 0}, "levels_eV": {"about": "The edges are the highest filled and lowest empty levels on the mesh, from the vacuum over the top face. The whole slab's are often states of its untreated back, so the upper half's take only levels with a third or more of their weight above about the starting slab's middle, and can jump by 1 eV or more as a level crosses that share. They are a thin slab's, which may be surface states, and aren't the bulk's ionisation energy or electron affinity.", "edges": {"r²SCAN+rVV10": {"before": {"whole_slab": [-7.85, -6.41], "upper_half": [-7.85, -6.41]}, "after": {"whole_slab": [-8.96, -7.45], "upper_half": [-9.02, -6.82]}}, "HSE06": {"before": {"whole_slab": [-8.66, -6.23], "upper_half": [-8.66, -6.23]}, "after": {"whole_slab": [-9.8, -7.3], "upper_half": [-9.93, -6.63]}}}, "rise_of_the_vacuum_level_over_the_held_atoms'_potential": {"r²SCAN+rVV10": 1.12, "RPBE": 1.16, "rev-vdW-DF2": 1.13, "HSE06": 1.15}}, "other_structures": {"others_that_r²SCAN+rVV10_relaxed_to_within_0.01_to_0.2_eV_a_cell": 4, "some_with_other_sites_or_bonds (which needn't be the next lowest)": [{"r²SCAN+rVV10_energy_above_this_one_eV_a_cell": 0.94, "added_atoms": "4 F bonded to 1 Sn; 3 F bonded to 2 Sn; 1 F bonded to 3 Sn, with at least one of those over 0.6 Å above it. Broken bonds of the surface's own: 0."}]}, "structure": {"about": "Relaxed in r²SCAN+rVV10, in Cartesian Å, and without its 102 deepest atoms.", "cell": [[11.709, 0.0, 0.0], [4.018, 10.997, 0.0], [0.0, 0.0, 32.0]], "added": ["F 5.95 8.26 15.42", "F 3.30 6.41 15.42", "F 7.15 0.91 15.42", "F 9.80 2.76 15.42", "F 15.69 10.98 14.80", "F 7.83 5.48 14.80", "F 5.27 3.69 14.80", "F 13.13 9.19 14.80"], "others": ["O 10.48 7.33 14.85", "O 2.62 1.83 14.85", "Sn 1.38 0.96 13.60", "Sn 9.24 6.46 13.60", "Sn 3.86 2.70 13.60", "Sn 11.73 8.20 13.60", "Sn 9.78 2.75 13.51", "Sn 3.32 6.42 13.51", "Sn 5.94 8.25 13.51", "Sn 7.16 0.92 13.51", "O 6.54 10.25 13.50", "O 10.39 4.75 13.50", "O 5.08 1.04 13.50", "O 12.94 6.54 13.50", "O 11.87 2.63 13.50", "O 8.02 8.13 13.50", "O 10.58 9.92 13.50", "O 2.71 4.42 13.50", "Sn 6.55 4.58 13.44", "Sn 14.41 10.08 13.44", "O 3.86 8.43 13.44", "O 7.71 2.93 13.44", "O 5.39 6.24 13.44", "O 9.24 0.74 13.44", "Sn 12.40 4.58 13.30", "Sn 8.56 10.08 13.30", "O 0.06 0.04 12.27", "O 7.92 5.54 12.27", "O 5.18 3.62 12.27", "O 13.04 9.12 12.27", "O 2.62 1.83 12.19", "O 10.48 7.33 12.19", "O 5.96 8.26 11.42", "O 9.80 2.76 11.42", "O 3.30 6.40 11.42", "O 7.14 0.90 11.42", "O 12.40 4.58 11.31", "O 8.56 10.08 11.31"]}, "beyond_DFT": {"method": "The RPA is exact exchange and the random-phase approximation's correlation on PBEsol's orbitals, in our DFT code, as single points without spin on the r²SCAN+rVV10 structures, and rSE adds renormalised single excitations. The slabs have one shifted k-point, or 2×2 where that needed a large correction, and 10 Å or more of vacuum, and the response a cutoff of 200 eV, with our DFT code's own corrections for the mesh and that cutoff. A 2×2 mesh moved three such energies by at most 2%, and six with large corrections by 1 to 22% (about 0.02 eV at most). 400 eV moved three on Si(100) by about 1%. These values haven't been checked against measurements.", "k_mesh": "1×1", "reaction": "O(surface) + 2 HF(g) → 2 F(surface) + H₂O(g)", "mean_from_the_starting_surface_eV": {"RPA": -1.7, "RPA+rSE": -1.8}}, "second_code": {"method": "r²SCAN+rVV10 single points on the same structures, in our DFT code and in VASP (600 eV), in eV. Both use one k-point, so they compare the codes and aren't converged values.", "O(surface) + 2 HF(g) → 2 F(surface) + H₂O(g)": {"our DFT code": -2.04, "VASP": -2.01}, "taking off SnF₄(g)": {"our DFT code": 6.71, "VASP": 6.66}}, "run_times": ["r²SCAN+rVV10 relaxation of the starting surface in our DFT code, with other functionals' single points (144 atoms): 1,096 s on 16 vCPUs (AMD EPYC).", "r²SCAN+rVV10 relaxations of a gas in our DFT code, with other functionals' single points, 5 runs (2 to 5 atoms): 143 to 1,851 s each on 8 vCPUs (AMD EPYC, Intel Xeon).", "relaxations with the treatment undone, on the learned potential PET-MAD-S (1.6): 150 s on 16 vCPUs (Intel Xeon).", "HSE06 single points in our DFT code, from r²SCAN+rVV10's states, 2 runs (144 to 148 atoms): 2,772 to 5,281 s each on 32 vCPUs (AMD EPYC 9755).", "basin hopping on the learned potentials PET-MAD-XS and PET-MAD-S (1.6), 2 runs (148 atoms): 2,939 to 3,492 s each on 16 vCPUs (AMD EPYC, Intel Xeon).", "r²SCAN+rVV10 relaxations of a coverage's candidates in our DFT code, with other functionals' single points (148 atoms): 4,011 s on 16 vCPUs (Intel Xeon).", "relaxations with a learned potential, and not DFT, 3 runs (148 atoms): 1 to 2 s each on one shared H100.", "r²SCAN+rVV10 relaxations of the surfaces that products leave behind, in our DFT code, with other functionals' single points (143 atoms): 1,447 s on 16 vCPUs (Intel Xeon).", "single point with r²SCAN+rVV10 in our DFT code, 3 runs (143 to 148 atoms): 92 to 266 s each on 16 vCPUs (Intel Xeon).", "the RPA on PBEsol's orbitals, in our DFT code, 3 runs (3 to 148 atoms): 14 to 78 s each on one H100.", "the RPA on PBEsol's orbitals, in our DFT code (2 atoms): 10 s on one H200."]}